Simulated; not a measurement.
{"formula": "CoMnCrO4", "space_group": "P4_122", "property": "band gap", "method": {"name": "HSE06, without phonons or spin–orbit coupling", "program": "dft", "known_error": "In our tests on 44 magnetic insulators of 3d metals, HSE06 missed the measured gap, mostly an edge of absorption, by 0.7 eV on average, and was usually too wide."}, "notes": ["If this gap lies between the filled and the empty d levels of Co, HSE06 may overstate it, since in pyrite it sets such levels over 1 eV farther apart than GW does (Zhang and Jiang, 2021, Front. Chem. 9, 747972).", "Excitations within a partly filled d shell can absorb light far below this gap.", "The remaining notes are on the crystal's structure and ground state.", "r²SCAN+U can choose the wrong magnetic order, or give one to a crystal that really has none."], "structure": {"cell": {"a": 5.887, "c": 8.315}, "sites": [["Co", "4a", 0, 0.2453, 0], ["Mn", "4c", 0.2483, 0.2483, 0.375], ["Cr", "4b", 0.5, 0.2461, 0], ["O", "8d", 0.0268, 0.2435, 0.7681], ["O", "8d", 0.2433, 0.4674, 0.9888]], "relaxed_in": "r²SCAN+U (U = 2.3 eV on Co, 1.7 eV on Mn and 1 eV on Cr)", "starting_structure": "a calculated one from the Open Quantum Materials Database"}, "values": {"band_gap_eV": 3.16, "gap_type": "indirect", "valence_top_at": "X", "conduction_bottom_at": "M", "least_direct_gap_eV": 3.32, "least_direct_gap_at": "M", "sizes_of_the_largest_moments_within_atomic_spheres_μB": {"Mn": 4.0, "Cr": 2.48}}, "ground_state": {"method": "r²SCAN+U", "program": "dft", "energy_above_hull_meV_per_atom": 73, "band_gap_eV": 2.01, "magnetic_order": "antiferromagnetic"}, "run_times": {"this_property": ["HSE06 single point with band energies (28 atoms, 24 k-points, bands at 5 k-points, spin-polarised): 3.6 min on 16 vCPUs (Intel Xeon)."]}}